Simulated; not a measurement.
{"formula": "Y2PdSe", "space_group": "Cmcm", "property": "plasma frequency and Fermi velocity", "method": {"name": "r²SCAN", "program": "The DFT code and BoltzTraP2 26.3.1", "known_error": "In our tests on 28 metals, its plasma frequencies missed the measured ones by 13% in the median and were mostly too high, most of all in the magnets Fe and FeSn, at 1.7 and 2.6 times the measured."}, "notes": ["BoltzTraP2 interpolated the bands from 1368 irreducible k-points. The sums over the Fermi surface are at 300 K, without spin–orbit coupling. The plasma frequency is Drude's, unscreened. All electrons are taken to have one mean free path λ, which isn't calculated. Correlations that make electrons heavier are left out."], "values": {"plasma_frequency_eV": 3.03, "rms_fermi_velocity_1e5_m_per_s": 3.72, "resistivity_times_mean_free_path_1e-16_ohm_m2": 22.3, "lowest_plasma_frequency_eV": 1.77, "highest_plasma_frequency_eV": 3.6, "resistivity_times_mean_free_path_along_best_axis_1e-16_ohm_m2": 17.3, "resistivity_times_mean_free_path_along_worst_axis_1e-16_ohm_m2": 49.4}, "structure": {"cell": {"a": 3.878, "b": 22.729, "c": 4.244}, "sites": [["Y", "4c", 0, 0.0636, 0.25], ["Y", "4c", 0, 0.3204, 0.25], ["Pd", "4c", 0, 0.4558, 0.25], ["Se", "4c", 0, 0.1926, 0.25]], "relaxed_in": "r²SCAN", "starting_structure": "a calculated one from the Alexandria database"}, "ground_state": {"method": "r²SCAN", "program": "dft", "energy_above_hull_meV_per_atom": 15, "magnetic_order": "none"}, "notes_on_the_results": {"notes": ["The plasma frequency is 3.60 eV along a, 3.38 along c and 1.77 along b, with a root mean square of 3.03. On their own k-mesh, these sums have 0.59 states per eV and atom at the Fermi level.", "The resistivity times λ is 17.3 × 10⁻¹⁶ Ω m² along a, 17.8 along c and 49.4 along b, with a harmonic mean of 22.3."]}, "run_times": {"this_property": ["r²SCAN single point with band energies (8 atoms, 240 k-points, bands at 98 k-points): 22 s on 4 vCPUs (AMD EPYC).", "r²SCAN single point with band energies, 6 runs (8 atoms, 240 k-points): from 14 s (bands at 238 k-points) to 42 s (bands at 1,368 k-points) on 16 vCPUs (AMD EPYC), summing to 2.3 min.", "BoltzTraP2, band interpolation and Boltzmann transport, 4 runs (8 atoms, 5 bands): from 4 s (98 irreducible k-points) to 13 s (1,368 irreducible k-points) on 4 vCPUs (AMD EPYC), summing to 29 s.", "Together these used 40 vCPU-minutes."]}}